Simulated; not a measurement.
{"series": "Core levels of the products of the adsorption of the compounds MCl4 on bare NiAl(110)", "what_changes": "the central atom M", "about": "These values are gathered from the members' own records, and the series may have further members that aren't given here. A pair of members is compared in the methods that have both. The methods disagree on it if two put it in opposite orders, each by more than any stated margin, and it's otherwise too close to tell if one is within that margin. Signs are counted likewise. A percentage is null where the mean size is within the margin. Agreement between methods doesn't show that they're right.", "quantities": [{"quantity": "shift of the named atom's line from the free molecule's, in eV", "methods_and_checks": ["Plane-wave PAW DFT in VASP 6.6.1, as the difference of total energies with and without a core hole, corrected on a surface for the hole's periodic images. Each functional takes the same structure, which r²SCAN+rVV10 in our DFT code relaxed, mostly from a learned potential's proposal. Each element's binding energies are tied to one measured line, so the functionals' agreement on their size shows little, and it's their changes between members that test them. The runs have a frozen core, and on our test molecules r²SCAN's 2p shifts of Al, Si, P and S were on average 6 to 7% larger than all-electron PySCF's, by up to 0.6 eV, and some metals' were off by as large a share or more. A small shift whose initial- and final-state parts nearly cancel can be off by a larger one. A member with unlike atoms of an element gives the sort that its note names. Unless the quantity names an element, that atom can be of another element from one member to the next, as the one that binds comes first. Outside metals each face has its own zero, its vacuum level, so a change of binding energy between faces includes that of their potentials, and spectra wouldn't show it as it stands. Members can differ in their site and coverage, and their own records have the known errors."], "members": [{"member": "SiCl4", "note": "2p3/2 of Si in Cl3Si, bonded to 3 Cl, and to Ni of the surface; counted from free SiCl4's Si bonded to 4 Cl; its sort is unchecked against measurements", "r²SCAN": -3.75, "RPBE": -3.76, "PBEsol": -3.61}, {"member": "GeCl4", "note": "3d5/2 of Ge in Cl3Ge, bonded to 3 Cl, and to Ni of the surface; counted from free GeCl4's Ge bonded to 4 Cl; its sort is unchecked against measurements", "r²SCAN": -4.04, "RPBE": -4.07, "PBEsol": -3.96}, {"member": "SnCl4", "note": "3d5/2 of Sn in ClSn, bonded to Cl, and to Ni of the surface; counted from free SnCl4's Sn bonded to 4 Cl; its sort is unchecked against measurements", "r²SCAN": -4.49, "RPBE": -4.45, "PBEsol": -4.32}], "agreement": {"margin": 0.1, "all methods": {"on_each_member's_sign": {"agree": 3, "disagree": 0}, "on_each_pair's_order": {"agree": 3, "disagree": 0}}, "RPBE against r²SCAN": {"on_each_member's_sign": {"agree": 3, "disagree": 0}, "on_each_pair's_order": {"agree": 3, "disagree": 0}, "mean_difference": 0.0, "mean_absolute_difference_as_percent_of_the_mean_size": 0.7, "mean_absolute_difference_in_changes_between_members_as_percent_of_their_mean_size": 9.5}, "PBEsol against r²SCAN": {"on_each_member's_sign": {"agree": 3, "disagree": 0}, "on_each_pair's_order": {"agree": 3, "disagree": 0}, "mean_difference": 0.13, "mean_absolute_difference_as_percent_of_the_mean_size": 3.2, "mean_absolute_difference_in_changes_between_members_as_percent_of_their_mean_size": 12.2}}}, {"quantity": "Cl 2p3/2 binding energy from the Fermi level, in eV", "methods_and_checks": ["Plane-wave PAW DFT in VASP 6.6.1, as the difference of total energies with and without a core hole, corrected on a surface for the hole's periodic images. Each functional takes the same structure, which r²SCAN+rVV10 in our DFT code relaxed, mostly from a learned potential's proposal. Each element's binding energies are tied to one measured line, so the functionals' agreement on their size shows little, and it's their changes between members that test them. The runs have a frozen core, and on our test molecules r²SCAN's 2p shifts of Al, Si, P and S were on average 6 to 7% larger than all-electron PySCF's, by up to 0.6 eV, and some metals' were off by as large a share or more. A small shift whose initial- and final-state parts nearly cancel can be off by a larger one. A member with unlike atoms of an element gives the sort that its note names. Unless the quantity names an element, that atom can be of another element from one member to the next, as the one that binds comes first. Outside metals each face has its own zero, its vacuum level, so a change of binding energy between faces includes that of their potentials, and spectra wouldn't show it as it stands. Members can differ in their site and coverage, and their own records have the known errors."], "members": [{"member": "SiCl4", "note": "2p3/2 of Cl, bonded to Al and 2 Ni of the surface; its sort is unchecked against measurements", "r²SCAN": 198.88, "RPBE": 198.9, "PBEsol": 198.95}, {"member": "GeCl4", "note": "2p3/2 of Cl, bonded to Al and 2 Ni of the surface; its sort is unchecked against measurements", "r²SCAN": 198.88, "RPBE": 198.9, "PBEsol": 198.95}, {"member": "SnCl4", "note": "2p3/2 of Cl, bonded to Al and 2 Ni of the surface; its sort is unchecked against measurements", "r²SCAN": 198.87, "RPBE": 198.91, "PBEsol": 198.96}], "agreement": {"margin": 0.1, "all methods": {"on_each_member's_sign": {"agree": 3, "disagree": 0}, "on_each_pair's_order": {"agree": 0, "disagree": 0, "too_close_to_tell": 3}}, "RPBE against r²SCAN": {"on_each_member's_sign": {"agree": 3, "disagree": 0}, "on_each_pair's_order": {"agree": 0, "disagree": 0, "too_close_to_tell": 3}, "mean_difference": 0.0267, "mean_absolute_difference_as_percent_of_the_mean_size": 0.0, "mean_absolute_difference_in_changes_between_members_as_percent_of_their_mean_size": null}, "PBEsol against r²SCAN": {"on_each_member's_sign": {"agree": 3, "disagree": 0}, "on_each_pair's_order": {"agree": 0, "disagree": 0, "too_close_to_tell": 3}, "mean_difference": 0.0767, "mean_absolute_difference_as_percent_of_the_mean_size": 0.0, "mean_absolute_difference_in_changes_between_members_as_percent_of_their_mean_size": null}}}, {"quantity": "shift from the substrate's own line, of a surface atom that the species has changed, in eV", "methods_and_checks": ["Plane-wave PAW DFT in VASP 6.6.1, as the difference of total energies with and without a core hole, corrected on a surface for the hole's periodic images. Each functional takes the same structure, which r²SCAN+rVV10 in our DFT code relaxed, mostly from a learned potential's proposal. Each element's binding energies are tied to one measured line, so the functionals' agreement on their size shows little, and it's their changes between members that test them. The runs have a frozen core, and on our test molecules r²SCAN's 2p shifts of Al, Si, P and S were on average 6 to 7% larger than all-electron PySCF's, by up to 0.6 eV, and some metals' were off by as large a share or more. A small shift whose initial- and final-state parts nearly cancel can be off by a larger one. A member with unlike atoms of an element gives the sort that its note names. Unless the quantity names an element, that atom can be of another element from one member to the next, as the one that binds comes first. Outside metals each face has its own zero, its vacuum level, so a change of binding energy between faces includes that of their potentials, and spectra wouldn't show it as it stands. Members can differ in their site and coverage, and their own records have the known errors."], "members": [{"member": "SiCl4", "note": "2p3/2 of surface Ni bonded to 6 Al and 4 Ni, and to Si of the species; its sort is unchecked against measurements", "r²SCAN": 0.67, "RPBE": 0.6, "PBEsol": 0.57}, {"member": "GeCl4", "note": "2p3/2 of surface Ni bonded to 6 Al and 4 Ni, and to Ge of the species; its sort is unchecked against measurements", "r²SCAN": 0.48, "RPBE": 0.42, "PBEsol": 0.4}, {"member": "SnCl4", "note": "2p3/2 of surface Ni bonded to 6 Al and 4 Ni, and to Cl of the species; its sort is unchecked against measurements", "r²SCAN": -0.42, "RPBE": -0.43, "PBEsol": -0.42}], "agreement": {"margin": 0.1, "all methods": {"on_each_member's_sign": {"agree": 3, "disagree": 0}, "on_each_pair's_order": {"agree": 3, "disagree": 0}}, "RPBE against r²SCAN": {"on_each_member's_sign": {"agree": 3, "disagree": 0}, "on_each_pair's_order": {"agree": 3, "disagree": 0}, "mean_difference": -0.0467, "mean_absolute_difference_as_percent_of_the_mean_size": 8.9, "mean_absolute_difference_in_changes_between_members_as_percent_of_their_mean_size": 5.5}, "PBEsol against r²SCAN": {"on_each_member's_sign": {"agree": 3, "disagree": 0}, "on_each_pair's_order": {"agree": 3, "disagree": 0}, "mean_difference": -0.06, "mean_absolute_difference_as_percent_of_the_mean_size": 11.5, "mean_absolute_difference_in_changes_between_members_as_percent_of_their_mean_size": 9.2}}}]}